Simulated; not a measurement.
{"formula": "Tl3Cr2O8", "space_group": "R-3m", "property": "effective masses", "method": {"name": "r²SCAN+rVV10 without spin–orbit coupling or phonons, as the bare bands' conductivity masses, averaged over each edge's carriers at 300 K", "program": "The DFT code and BoltzTraP2 26.3.1"}, "notes": ["A carrier's mass is the harmonic mean over directions.", "The distance to the next band is the least at one k-point, among the states within 0.1 eV of the edge.", "The masses are averaged over magnetic domains.", "The moments are held in their order, which a real crystal may have lost at 300 K. Another order, even of nearly the same energy, can halve or double a heavy mass.", "The remaining notes are on the crystal's structure and ground state.", "r²SCAN+rVV10 can choose the wrong magnetic order, or give one to a crystal that really has none."], "caution": "Some of these results are doubtful; see the notes after them.", "structure": {"cell": {"a": 5.704, "c": 21.128}, "sites": [["Tl", "3a", 0, 0, 0], ["Tl", "6c", 0, 0, 0.1977], ["Cr", "6c", 0, 0, 0.3943], ["O", "6c", 0, 0, 0.3181], ["O", "18h", 0.159, 0.841, 0.5803]], "relaxed_in": "r²SCAN+rVV10", "starting_structure": "a calculated one from the Alexandria database"}, "values": {"electron_mass_mₑ": 7.4, "electron_masses_by_direction_mₑ": {"in the ab plane": 5.7, "along c": 18}, "electron_density_of_states_mass_mₑ": 6.6, "effective_density_of_conduction_states_at_300_K_per_cm3": 4.2e+20, "distance_to_the_next_conduction_band_of_its_spin_eV": 1.42, "hole_mass_mₑ": 6.2, "hole_masses_by_direction_mₑ": {"in the ab plane": 4.7, "along c": 17}, "hole_density_of_states_mass_mₑ": 7.5, "effective_density_of_valence_states_at_300_K_per_cm3": 5.1e+20, "distance_to_the_next_valence_band_of_its_spin_eV": 0.64}, "ground_state": {"method": "r²SCAN+rVV10", "program": "dft", "energy_above_hull_meV_per_atom": 28, "magnetic_order": "antiferromagnetic"}, "notes_on_the_results": {"notes": ["The gap of these bands, 0.18 eV, is well under HSE06's, 0.76, so their edges may be other states than the real ones, or have other shapes.", "The magnetic cell is twice as large as the crystal's primitive cell. That folds the bands, so the next band can be the same one, brought from another wavevector.", "The remaining notes are on the crystal's structure and ground state.", "In r²SCAN+rVV10, a gap as narrow as this crystal's is often half the real one, or less."], "on_the_method": {"known_error": "We have no test on magnets or on bands as narrow as its electrons' and holes', whose masses depend strongly on the functional, and whose real carriers often hop as small polarons."}}, "run_times": {"this_property": ["r²SCAN+rVV10 single point with band energies, 6 runs (26 atoms, 250 k-points, spin-polarised): from 45 s (bands at 1 k-point) to 2.2 min (bands at 320 k-points) on 16 vCPUs (Intel Xeon), summing to 8.5 min.", "BoltzTraP2, band interpolation and Boltzmann transport (26 atoms, 4 bands, 341 irreducible k-points): 4 s on 4 vCPUs (AMD EPYC).", "Together these used 2.3 vCPU-hours."]}}